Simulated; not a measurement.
{"title": "Selective deposition: binding and first reactions of MoO₂Br₂ [dibromodioxomolybdenum] on amorphous WO₃ with 4.1 OH per nm² (a model of tungsten's native oxide)", "notation": "A star marks what is bound to the surface.", "series": [{"series": "Selective deposition: MoO₂Br₂ [dibromodioxomolybdenum] on each surface", "what_changes": "the surface"}, {"series": "Selective deposition: each precursor on amorphous WO₃ with 4.1 OH per nm² (a model of tungsten's native oxide)", "what_changes": "the precursor"}], "method": {"slab": "The slab is a free film of fixed area, which a learned potential quenched from the melt, gave three split water molecules on top, and annealed. r²SCAN+rVV10 then relaxed it, and found no lower form in three anneals of 2 ps from 700 K. Its lower part is held, and its back is bare. For this record DFT relaxed all but the 41 held atoms of the slab's 105 (W₂₄H₆O₇₅), in a periodic cell of 13.00 by 13.00 Å at 120° (1.46 nm²) that is 30 Å high.", "dft": "Plane-wave PAW DFT, with a cutoff of 540 eV (around which the plane waves fade out), the Γ point alone, Gaussian smearing of 0.01 eV and a dipole correction. Each gas is one molecule in a box, at the same cutoff. Structures were converged on r²SCAN+rVV10's own forces, to 0.03 eV/Å unless a doubt says otherwise, by our optimiser, in which a learned potential only chooses the next point. Each energy is then a single point with a search for lower electronic states, magnetic ones included. The values in HSE06-D3(BJ), optB88-vdW, rev-vdW-DF2 and ωB97M-V are such single points on r²SCAN+rVV10's structures, and not those methods' own minima or saddles.", "search_for_poses": "Poses of the whole molecule were proposed by the learned potential PET-MAD-S 1.6.0 and another learned potential, from 208 starts and by brief heating. DFT relaxed 7 of the lowest. The bound state is the lowest that stayed whole, of those and of the reactions' own starts, and a lower one may exist.", "search_for_reactions": "The sorts of reaction were chosen by rule, from the molecule's groups and the face's sites. Each was searched with the potential PET-MAD (PET-MAD-S 1.6, learned from r²SCAN without spin), with D3(BJ) added, from many docked starts at a few sites of each kind and from the lowest poses, by climbing from half-made bonds and by driving them. A second search with a learned potential proposed further paths. DFT followed the likeliest paths of the likeliest sorts, going by their tops and by how firmly their products are held. A product is its own path's, and a lower one may lie at another site. A saddle has a negative curvature in DFT, and was followed down on both sides. No barrier was searched for between the gas, the bound state and a path's own start. A lower path, or another reaction altogether, may exist.", "warnings": "The optimiser's points go through the program's interface for dynamics, which can warn of a trajectory's energy whenever the search jumps to an unrelated structure. A real change of electronic state at a given structure shows against its single point, and is then listed as a doubt.", "states": "All of these are r²SCAN+rVV10's, unless a key names another method. An atom's number is its place in the cell, and a bonded neighbour is any atom within about 1.3 times the sum of the covalent radii, which at a saddle can be a mere contact. Energies count from the surface before the step, with any arriving gas far away. An imaginary wavenumber is from DFT's curvature along a direction that the optimiser's model gave, so its size is a lower limit. A slab's gap and edges are those of the whole thin slab at its k-points, surface states and underside included, so they aren't the material's own. Where a molecule has no bound empty level, its LUMO is a state of its box. The dipole is the whole cell's, and is positive where its positive end is on top. Lists of vibrations hold the other atoms still, and so can give a smaller imaginary one. Positions are those of the molecule and the atoms that hold it, with the vacuum along +z."}, "known_errors": ["This method's transition states missed our check against measurements: r²SCAN+rVV10 put 18 of 19, mostly of small molecules on silicon and metals, lower against the gas than experiments do, and was off by 0.38 eV on average (76% of their mean size, or 3.7 decades in a rate at 250 °C), and rev-vdW-DF2 by 0.30 eV (59%). A second check judged r²SCAN+rVV10's mean errors by pass marks that we fixed beforehand. Its measurements are mostly of small molecules, and its desorptions mostly of weakly bound ones, near 200 K. The 55 free-energy barriers to desorption from metals were 22% off, mostly too high, which passes, but is no better than guessing one value for all (rev-vdW-DF2 was 30% off, mostly too low, and misses). Without Au and Ag r²SCAN+rVV10's error is 32%, which would miss. The 31 on bare oxides and graphite were 18% off, which passes (rev-vdW-DF2 was 29% off, and misses). The 20 prefactors of desorption were 1.5 decades off, mostly too high, which only just passes, but is no better than guessing one value for all. The 16 free-energy barriers to a first reaction on metals were 26% off, mostly too low, which misses (rev-vdW-DF2 was 26% off, mostly too low, and misses). The 14 free-energy barriers to a layer's decomposition on metals were 51% off, mostly too high, which misses, and is no better than guessing one value for all (rev-vdW-DF2 was 50% off, and misses). The worst was four times too high, in a perfect layer that left its fragments no free site, and 3 more layers gave no value. The 10 chances that a precursor reacts at a collision were 4.2 decades off, too high in 8, which misses, and is no better than guessing one value for all (rev-vdW-DF2 was 4.0 decades off, too high in 8, and misses). About half of those references are our estimates from the dose that saturates a face, whereas the calculation is for its best site. The 12 chances that H₂ or CH₄ reacts at a collision with a metal were 1.6 decades off, too high in 12, which passes (rev-vdW-DF2 was 1.0 decades off, too high in 10, and passes). The 43 full layers' densities were 27% off, which misses. On metals the outcome was right for 42 of 43 molecules that react on heating, and 18 of 27 that leave whole, which misses. Another 5 of its slowest cases hadn't ended. No rate was checked for a precursor of Mo, Ru or Hf, on a native oxide, or for any precursor on a layer.", "In r²SCAN+rVV10, 39 bound states moved by 0.02 eV on average (1% of the binding), and by 0.2 eV at most. The tops of 34 fastest reactions moved by 0.11 eV (11% of the barrier): four were lower by 0.1 to 0.5 eV, and three were higher, the worst by 0.8 and 1.2 eV. Once a slower reaction's top fell by 0.5 eV, which made it the fastest. Both searches share their potentials and their rules for sites, so they can miss the same path.", "Outside the rates, energies are electronic ones, extrapolated to no smearing, with no zero-point, thermal or entropy terms and no spin–orbit coupling. They hold for this slab and coverage, and the slab's size wasn't varied for this case.", "The face is one ideal slab, without steps, defects or impurities other than any that its description names, and it carries one such molecule in each cell.", "These are calculated steps on ideal slabs, and no forecast of whether or where a film grows, even where the methods agree. A rule that we built on such steps called 22 of 50 published cases of selective deposition rightly (44%), where always saying “no selectivity” gets 25."], "doubts": ["This is one patch of 1.5 nm² of one glass, whose sites differ from each other and from other patches'. All of its W is W(VI), where a real native oxide has lower oxides and the metal beneath it, which can take or give electrons.", "Some of these results are doubtful; see the notes after them."], "binding": {"value": {"quantity": "adsorption energy, which is negative where it binds. With its sign turned it's the barrier to desorption, if none lies in the way of adsorption", "eV": {"r²SCAN+rVV10": -0.79, "HSE06-D3(BJ)": -0.73, "optB88-vdW": -0.83, "rev-vdW-DF2": -0.59, "ωB97M-V": -0.77}, "agreement": "The slab's 5 methods with dispersion agree on the sign, and span 0.24 eV, or 30% of r²SCAN+rVV10's value."}, "relaxed_poses_above_the_lowest_in_r²SCAN+rVV10_eV": "0.00, 0.01, 0.01, 0.02, 0.04, 0.09, 0.14. These are the relaxations' own energies, before any search for a lower magnetic state.", "held_by": "1 hydrogen bond between its O and the face's H", "shortest_distances_Å": {"its O to the face's H": 1.87}, "states": {"the surface alone": {"bonded_neighbours_Å": {"O4": "H99 0.97, W5 1.93", "H104": "O103 0.98"}, "bader_charges_e": {"O4": -1.14, "H104": 0.65}, "gap_eV": {"r²SCAN+rVV10": 2.83, "HSE06-D3(BJ)": 3.83}, "band_edges_from_the_vacuum_eV": {"r²SCAN+rVV10": {"highest_filled": -8.19, "lowest_empty": -5.36}, "HSE06-D3(BJ)": {"highest_filled": -8.97, "lowest_empty": -5.14}}, "dipole_e_Å": 0.36}, "the free molecule": {"bonded_neighbours_Å": {"Mo106": "O108 1.68, O107 1.68, Br109 2.39, Br110 2.39", "O108": "Mo106 1.68"}, "bader_charges_e": {"Mo106": 2.33, "O108": -0.75}, "homo_lumo_gap_eV": {"r²SCAN+rVV10": 3.8, "HSE06-D3(BJ)": 4.56}}, "the bound molecule": {"bonded_neighbours_Å": {"O4": "H99 0.98, W5 1.88", "H104": "O103 0.98", "Mo106": "O107 1.67, O108 1.70, Br110 2.38, Br109 2.40", "O108": "Mo106 1.70"}, "bader_charges_e": {"O4": -1.13, "H104": 0.65, "Mo106": 2.36, "O108": -0.82, "sum over the atoms from the gas": 0.04}, "gap_eV": {"r²SCAN+rVV10": 2.78, "HSE06-D3(BJ)": 3.59}, "dipole_e_Å": 0.53}}, "vibrations": {"method": "r²SCAN+rVV10, harmonic, with imaginary wavenumbers written as negative", "moving_atoms": "HBr2MoO2", "zero_point_energy_less_the_reactants_eV": 0.02, "wavenumbers_per_cm": [3386, 1025, 969, 953, 777, 382, 355, 272, 222, 206, 170, 94, 76, 65, 45, 41, 24, 18]}, "positions_Å": "O4 -0.47 7.17 14.74; W5 -0.69 8.18 13.17; H99 -0.71 6.22 14.75; O103 1.32 4.66 15.98; H104 0.76 5.27 16.49; Mo106 -1.39 7.65 17.65; O107 -2.60 7.04 16.68; O108 -0.07 6.59 17.54; Br109 -0.73 9.88 17.10; Br110 -2.15 7.60 19.91"}, "notes_on_the_binding": ["HSE06-D3(BJ)'s values are less sure, since the program warned of the surface alone and the bound molecule (dispersion reference change)."], "reactions": [{"sort": "exchange of its Br with the face's O–H", "equation": "O–H* + MoO₂Br₂ → O–MoO₂Br* + HBr", "reacting_bonds": {"where_the_path's_search_began": "at an OH bonded to one W, with that group's own hydrogen", "bonds_to_form": ["H102–Br110", "Mo106–O56"], "bonds_to_break": ["O56–H102"], "bonds_free_to_break_or_stay": ["Mo106–Br110"]}, "outcome": "One saddle was found on the path. DFT relaxed another start at this site to a minimum with the by-product still adsorbed, and that gives the products on the surface. No way to it was joined.", "values": [{"quantity": "barrier, from the bound molecule to the highest saddle", "eV": {"r²SCAN+rVV10": 0.66, "HSE06-D3(BJ)": 0.57, "optB88-vdW": 0.73, "rev-vdW-DF2": 0.63, "ωB97M-V": 0.83}, "agreement": "The slab's 5 methods with dispersion span 0.26 eV, or 39% of r²SCAN+rVV10's value."}, {"quantity": "energy of the highest saddle, from the reactants apart", "eV": {"r²SCAN+rVV10": -0.13, "HSE06-D3(BJ)": -0.16, "optB88-vdW": -0.1, "rev-vdW-DF2": 0.05, "ωB97M-V": 0.06}, "agreement": "The slab's 5 methods with dispersion disagree on the sign, and span 0.22 eV, or 169% of r²SCAN+rVV10's value."}, {"quantity": "reaction energy with all the products on the surface, from the reactants apart", "eV": {"r²SCAN+rVV10": -0.54, "HSE06-D3(BJ)": -0.69, "optB88-vdW": -0.59, "rev-vdW-DF2": -0.41, "ωB97M-V": -0.49}, "agreement": "The slab's 5 methods with dispersion agree on the sign, and span 0.28 eV, or 52% of r²SCAN+rVV10's value."}, {"quantity": "reaction energy with the by-product in the gas, from the reactants apart", "eV": {"r²SCAN+rVV10": -0.09, "HSE06-D3(BJ)": -0.18, "optB88-vdW": -0.1, "rev-vdW-DF2": 0.0, "ωB97M-V": -0.1}, "agreement": "The slab's 5 methods with dispersion span 0.18 eV, about a value near zero."}, {"quantity": "desorption energy of the by-product, which includes the surface's relaxation afterwards, with no barrier searched for", "eV": {"r²SCAN+rVV10": 0.45, "HSE06-D3(BJ)": 0.51, "optB88-vdW": 0.49, "rev-vdW-DF2": 0.41, "ωB97M-V": 0.39}, "agreement": "The slab's 5 methods with dispersion agree on the sign, and span 0.12 eV, or 27% of r²SCAN+rVV10's value."}], "notes": ["HSE06-D3(BJ)'s values are less sure, since the program warned of the surface before the step, the path's start, the saddle, the path's end, the surface after the step and the products together on the surface (dispersion reference change)."], "states": [{"state": "the path's start", "is": "a minimum", "lengths_Å": {"H102–Br110": 2.26, "Mo106–O56": 2.33, "O56–H102": 0.98, "Mo106–Br110": 2.59}, "bonded_neighbours_Å": {"O56": "H102 0.98, W73 1.96, Mo106 2.33", "H102": "O56 0.98", "Mo106": "O108 1.67, O107 1.72, O56 2.33, O55 2.35, Br109 2.40, Br110 2.59", "Br110": "Mo106 2.59"}, "bader_charges_e": {"O56": -1.18, "H102": 0.61, "Mo106": 2.48, "Br110": -0.53, "sum over the atoms from the gas": -0.01}, "gap_eV": {"r²SCAN+rVV10": 1.85, "HSE06-D3(BJ)": 2.59}, "dipole_e_Å": -0.09, "other_bonds_since_the_reactants": "O55–Mo106 formed"}, {"state": "the saddle", "is": "a saddle", "energy_eV": -0.13, "lengths_Å": {"H102–Br110": 1.55, "Mo106–O56": 2.09, "O56–H102": 1.41, "Mo106–Br110": 2.98}, "angles_deg": {"O56–H102–Br110": 152, "Mo106–Br110–H102": 55, "H102–O56–Mo106": 86, "Br110–Mo106–O56": 66}, "imaginary_wavenumber_per_cm": 358, "bonded_neighbours_Å": {"O56": "W73 1.88, Mo106 2.09", "H102": "Br110 1.55", "Mo106": "O108 1.67, O107 1.70, O56 2.09, O55 2.25, Br109 2.41, Br110 2.98", "Br110": "H102 1.55, Mo106 2.98"}, "bader_charges_e": {"O56": -1.11, "H102": 0.37, "Mo106": 2.54, "Br110": -0.37}, "gap_eV": {"r²SCAN+rVV10": 2.34, "HSE06-D3(BJ)": 3.04}, "dipole_e_Å": 0.1, "other_bonds_since_the_reactants": "O55–Mo106 formed"}, {"state": "the path's end", "is": "a minimum", "energy_eV": -0.37, "lengths_Å": {"H102–Br110": 1.43, "Mo106–O56": 1.98, "O56–H102": 3.3, "Mo106–Br110": 3.12}, "bonded_neighbours_Å": {"O56": "W73 1.83, Mo106 1.98", "H102": "Br110 1.43", "Mo106": "O108 1.67, O107 1.69, O56 1.98, O55 2.28, Br109 2.45, Br110 3.12", "Br110": "H102 1.43, Mo106 3.12"}, "bader_charges_e": {"O56": -1.07, "H102": 0.18, "Mo106": 2.57, "Br110": -0.14}, "gap_eV": {"r²SCAN+rVV10": 2.22, "HSE06-D3(BJ)": 2.98}, "dipole_e_Å": 0.08, "other_bonds_since_the_reactants": "O55–Mo106 formed"}, {"state": "the surface after the step", "is": "a minimum", "lengths_Å": {"Mo106–O56": 1.91}, "bonded_neighbours_Å": {"O56": "W73 1.87, Mo106 1.91", "Mo106": "O108 1.67, O107 1.70, O56 1.91, O55 2.42, Br109 2.42"}, "bader_charges_e": {"O56": -1.09, "Mo106": 2.55}, "gap_eV": {"r²SCAN+rVV10": 2.38, "HSE06-D3(BJ)": 3.18}, "band_edges_from_the_vacuum_eV": {"r²SCAN+rVV10": {"highest_filled": -8.07, "lowest_empty": -5.69}, "HSE06-D3(BJ)": {"highest_filled": -8.66, "lowest_empty": -5.48}}, "dipole_e_Å": 0.09, "other_bonds_since_the_reactants": "O55–Mo106 formed"}, {"state": "the leaving gas", "is": "a molecule of HBr", "lengths_Å": {"H102–Br110": 1.42}, "bonded_neighbours_Å": {"H102": "Br110 1.42", "Br110": "H102 1.42"}, "bader_charges_e": {"H102": 0.13, "Br110": -0.13}, "homo_lumo_gap_eV": {"r²SCAN+rVV10": 6.8, "HSE06-D3(BJ)": 7.32}}, {"state": "the products together on the surface", "bonded_neighbours_Å": {"O56": "W73 1.88, Mo106 1.91", "H102": "Br110 1.45", "Mo106": "O108 1.67, O107 1.70, O56 1.91, O55 2.42, Br109 2.42", "Br110": "H102 1.45"}, "bader_charges_e": {"O56": -1.09, "H102": 0.27, "Mo106": 2.55, "Br110": -0.24}, "gap_eV": {"r²SCAN+rVV10": 2.4, "HSE06-D3(BJ)": 3.19}, "dipole_e_Å": 0.12}], "vibrations_at_its_top": {"method": "r²SCAN+rVV10, harmonic, with imaginary wavenumbers written as negative", "moving_atoms": "H2Br2MoO4", "zero_point_energy_less_the_reactants_eV": -0.12, "wavenumbers_per_cm": [3257, 1407, 1023, 954, 907, 800, 772, 673, 632, 545, 381, 351, 334, 300, 271, 264, 216, 176, 150, 111, 93, 82, 71, 45, 34, 27, -333]}, "positions_Å": {"the saddle": "O55 11.44 1.10 17.18; O56 10.24 3.45 16.57; W73 10.16 3.67 14.71; H102 11.38 4.03 17.18; Mo106 10.00 2.37 18.35; O107 8.83 1.24 17.84; O108 9.12 3.61 19.06; Br109 10.98 1.34 20.29; Br110 12.42 4.11 18.33", "the surface after the step": "O55 11.36 1.09 17.18; O56 10.22 3.48 16.55; W73 10.18 3.68 14.69; Mo106 9.95 2.72 18.28; O107 8.88 1.40 18.22; O108 9.06 3.94 19.00; Br109 11.74 2.50 19.89"}}, {"sort": "scission of its Mo–Br bond", "equation": "MoO₂Br₂ → MoO₂Br* + Br*", "reacting_bonds": {"where_the_path's_search_began": "with the molecule's Mo brought to an O atom bonded to one W, and its Br to a W atom bonded to four O, across the bond between those", "bonds_to_form": ["Mo106–O74", "Br110–W29"], "bonds_to_break": ["Mo106–Br110"], "bonds_free_to_break_or_stay": ["O74–W29"]}, "outcome": "One saddle was found on the path.", "doubts": ["Some of these results are doubtful; see the notes after them."], "values": [{"quantity": "barrier, from the bound molecule to the highest saddle", "eV": {"r²SCAN+rVV10": 0.4, "HSE06-D3(BJ)": 0.28, "optB88-vdW": 0.37, "rev-vdW-DF2": 0.37, "ωB97M-V": 0.44}, "agreement": "The slab's 5 methods with dispersion span 0.16 eV, or 40% of r²SCAN+rVV10's value."}, {"quantity": "energy of the highest saddle, from the reactants apart", "eV": {"r²SCAN+rVV10": -0.39, "HSE06-D3(BJ)": -0.45, "optB88-vdW": -0.46, "rev-vdW-DF2": -0.22, "ωB97M-V": -0.33}, "agreement": "The slab's 5 methods with dispersion agree on the sign, and span 0.24 eV, or 62% of r²SCAN+rVV10's value."}, {"quantity": "reaction energy with all the products on the surface, from the reactants apart", "eV": {"r²SCAN+rVV10": -0.57, "HSE06-D3(BJ)": -0.68, "optB88-vdW": -0.61, "rev-vdW-DF2": -0.4, "ωB97M-V": -0.52}, "agreement": "The slab's 5 methods with dispersion agree on the sign, and span 0.28 eV, or 49% of r²SCAN+rVV10's value."}], "notes": ["HSE06-D3(BJ)'s values are less sure, since the program warned of the surface before the step, the path's start, the saddle and the path's end (dispersion reference change)."], "states": [{"state": "the saddle", "is": "a saddle", "energy_eV": -0.39, "lengths_Å": {"Mo106–O74": 1.87, "Br110–W29": 2.53, "Mo106–Br110": 3.5, "O74–W29": 1.95}, "angles_deg": {"Br110–Mo106–O74": 57, "W29–O74–Mo106": 147, "Mo106–Br110–W29": 73, "O74–W29–Br110": 80}, "imaginary_wavenumber_per_cm": 21, "bonded_neighbours_Å": {"W29": "O26 1.77, O63 1.78, O18 1.83, O74 1.95, Br110 2.53", "O74": "Mo106 1.87, W29 1.95", "Mo106": "O107 1.67, O108 1.70, O74 1.87, Br109 2.41", "Br110": "W29 2.53"}, "bader_charges_e": {"W29": 2.97, "O74": -1.11, "Mo106": 2.53, "Br110": -0.49, "sum over the atoms from the gas": 0.03}, "gap_eV": {"r²SCAN+rVV10": 1.94, "HSE06-D3(BJ)": 2.74}, "dipole_e_Å": 0.17}, {"state": "the path's end", "is": "a minimum", "energy_eV": -0.57, "lengths_Å": {"Mo106–O74": 1.85, "Br110–W29": 2.49, "Mo106–Br110": 3.65, "O74–W29": 1.95}, "bonded_neighbours_Å": {"W29": "O63 1.74, O18 1.82, O26 1.84, O74 1.95, Br110 2.49", "O74": "Mo106 1.85, W29 1.95", "Mo106": "O107 1.67, O108 1.70, O74 1.85, Br109 2.40", "Br110": "W29 2.49"}, "bader_charges_e": {"W29": 2.95, "O74": -1.1, "Mo106": 2.54, "Br110": -0.44, "sum over the atoms from the gas": 0.05}, "gap_eV": {"r²SCAN+rVV10": 2.18, "HSE06-D3(BJ)": 3.0}, "dipole_e_Å": 0.27}], "notes_on_the_results": {"doubts": ["At the saddle none of the step's own bonds is clearly forming or breaking: each is either well beyond a bond's length or little changed by the unstable mode, in which Br110 moves most. So it's either a very loose saddle or that of another motion on the way, such as a group's turning. Values that rest on it are this path's, and a better path may lie lower."]}}, {"sort": "addition of the face's O–H to its oxo ligand", "equation": "O–H* + MoO₂Br₂ → O–MoOBr₂(OH)*", "reacting_bonds": {"where_the_path's_search_began": "at an OH bonded to one W, with the proton of a neighbour, an OH bonded to one W", "bonds_to_form": ["H98–O108", "Mo106–O100"], "bonds_to_break": ["O97–H98"], "pairs_that_the_search_drew_together": ["H101–O97"], "bonds_free_to_break_or_stay": ["O100–H101"]}, "outcome": "One saddle was found on the path. The product has a lower form, which a learned potential found and DFT relaxed, and the way to it wasn't calculated. The reaction energy is that form's.", "doubts": ["Some of these results are doubtful; see the notes after them."], "values": [{"quantity": "barrier, from the bound molecule to the highest saddle", "eV": {"HSE06-D3(BJ)": 0.46, "optB88-vdW": 0.67, "rev-vdW-DF2": 0.58, "ωB97M-V": 0.77}}, {"quantity": "energy of the highest saddle, from the reactants apart", "eV": {"HSE06-D3(BJ)": -0.27, "optB88-vdW": -0.16, "rev-vdW-DF2": -0.01, "ωB97M-V": 0.0}}, {"quantity": "reaction energy with all the products on the surface, from the reactants apart", "eV": {"r²SCAN+rVV10": -0.68, "HSE06-D3(BJ)": -0.75, "optB88-vdW": -0.65, "rev-vdW-DF2": -0.45, "ωB97M-V": -0.51}, "agreement": "The slab's 5 methods with dispersion agree on the sign, and span 0.30 eV, or 44% of r²SCAN+rVV10's value."}], "notes": ["HSE06-D3(BJ)'s values are less sure, since the program warned of the surface before the step, the path's start, the saddle, the path's end and the settled product (dispersion reference change)."], "states": [{"state": "the saddle", "is": "a saddle", "lengths_Å": {"H98–O108": 1.15, "Mo106–O100": 2.26, "O97–H98": 1.24, "H101–O97": 1.7, "O100–H101": 0.99}, "angles_deg": {"O97–H98–O108": 162, "H101–O100–Mo106": 100}, "imaginary_wavenumber_per_cm": 463, "bonded_neighbours_Å": {"O97": "H98 1.24, W37 1.81", "H98": "O108 1.15, O97 1.24", "O100": "H101 0.99, W45 1.96, Mo106 2.26", "H101": "O100 0.99", "Mo106": "O107 1.66, O108 1.78, O100 2.26, O56 2.50, Br110 2.40, Br109 2.47", "O108": "H98 1.15, Mo106 1.78"}, "bader_charges_e": {"O97": -1.08, "H98": 0.67, "O100": -1.2, "H101": 0.63, "Mo106": 2.47, "O108": -0.97, "sum over the atoms from the gas": 0.04}, "gap_eV": {"r²SCAN+rVV10": 2.2, "HSE06-D3(BJ)": 2.9}, "dipole_e_Å": 0.14, "other_bonds_since_the_reactants": "O56–Mo106 formed"}, {"state": "the settled product", "bonded_neighbours_Å": {"O97": "H101 1.00, W37 1.83", "H98": "O108 0.97", "O100": "W45 1.89, Mo106 1.92", "H101": "O97 1.00", "Mo106": "O107 1.66, O100 1.92, O108 1.92, O56 2.43, Br109 2.47, Br110 2.50", "O108": "H98 0.97, Mo106 1.92"}, "bader_charges_e": {"O97": -1.13, "H98": 0.63, "O100": -1.07, "H101": 0.67, "Mo106": 2.54, "O108": -1.1}, "gap_eV": {"r²SCAN+rVV10": 1.52, "HSE06-D3(BJ)": 2.27}, "dipole_e_Å": 0.08}], "notes_on_the_results": {"doubts": ["A neighbouring proton served, and at the path's end its group hasn't got the reacting group's own in return.", "Another proposed path, which might be lower, came to nothing in DFT. The path has a hump, at which no saddle was found."]}}], "rates": {"about": "Rates are by transition-state theory, from each named method's energies on r²SCAN+rVV10's structures, with a value for each temperature. The spread is the range of the methods' logarithms. rev-vdW-DF2 and optB88-vdW are close kin, so their agreement shows little. Gases are ideal, with their translation, rigid rotation, symmetry number and spin. Calculated vibrations are r²SCAN+rVV10's harmonic ones, of the whole molecule and of the surface's light atoms that it engages. A small imaginary one counts as real, and any under 50 cm⁻¹ is raised to that. Estimated vibrations come from a rule of ours, which turns a gas's rigid motions into soft vibrations and is fitted to calculated ones, so their prefactors are only typical ones. On 919 calculated states, most of them outside that fit, it misses the free energy's thermal part by 12% on average (about 13-fold in a rate at 280 °C), and by far more with bulky ligands, so it's shifted to match a like calculated state where there is one. Every site is taken to cover 0.2 nm², to match the calculated one, to ignore its neighbours and to trap each molecule that strikes it while it's empty. Desorption follows from that by detailed balance. “At once” marks a constant over kT/h, about 10¹³ s⁻¹, where this theory fails and no spread is given. A reaction's rate is how fast an unreacted site is converted for good, if that were its only reaction. A product can fall back until its by-product leaves, or until a further step uses it up, which is assumed to take a second. Only the time that a site spends unreacted is counted, so a rate can exceed that step's. The rate includes the wait for a molecule, so it can't exceed the collisions, and methods that all reach that limit may still differ on the barrier. Tunnelling, other conformers and a weakly bound molecule's free gliding are left out, so the spread isn't the whole error. These are single steps on an ideal face, and not rates of growth.", "celsius": [150, 250, 350, 450], "gas_pressure_Pa": 10, "log10_collisions_with_a_site_per_second": [4.2, 4.1, 4.1, 4.1], "the_whole_molecule": {"vibrations": "calculated", "entropy_of_adsorption_J_per_mol_K_at_250_C_and_1_bar": -179, "desorption": {"log10_prefactor_per_second_at_250_C": 17.3, "log10_rate_constant_per_second": {"r²SCAN+rVV10": [9.2, 10.8, 11.8, 12.5], "rev-vdW-DF2": [11.6, 12.7, "at once", "at once"], "optB88-vdW": [8.7, 10.4, 11.5, 12.2], "HSE06-D3(BJ)": [9.9, 11.3, 12.3, 12.9], "ωB97M-V": [9.4, 10.9, 11.9, 12.6], "spread": [2.9, 2.3, null, null]}}, "log10_share_of_sites_taken_if_it_did_not_react": {"r²SCAN+rVV10": [-5.0, -6.6, -7.7, -8.4], "rev-vdW-DF2": [-7.4, -8.6, -9.3, -9.8], "optB88-vdW": [-4.5, -6.2, -7.4, -8.2], "HSE06-D3(BJ)": [-5.7, -7.2, -8.2, -8.9], "ωB97M-V": [-5.2, -6.8, -7.8, -8.6], "spread": [2.9, 2.4, 1.9, 1.6]}}, "reactions": [{"equation": "O–H* + MoO₂Br₂ → O–MoO₂Br* + HBr", "vibrations": "calculated", "over_its_transition_state_from_the_bound_molecule": {"log10_prefactor_per_second_at_250_C": 12.1, "log10_rate_constant_per_second": {"r²SCAN+rVV10": [6.0, 7.9, 8.5], "rev-vdW-DF2": [6.3, 7.4, 8.7], "optB88-vdW": [5.2, 6.5, 7.4, 8.1], "HSE06-D3(BJ)": [7.0, 8.0, 8.6, 9.1], "ωB97M-V": [4.0, 5.6, 6.6, 7.4]}}, "log10_reverse_rate_constant_per_second": {"r²SCAN+rVV10": [7.6, 8.5, 9.0, 9.5], "rev-vdW-DF2": [8.1, 8.7, 9.2], "optB88-vdW": [6.8, 7.8, 8.5, 9.0], "HSE06-D3(BJ)": [6.3, 7.4, 8.1, 8.7], "ωB97M-V": [6.1, 8.0, 8.6]}, "desorption_of_its_by_product": {"log10_prefactor_per_second_at_250_C": 15.1, "log10_rate_constant_per_second": {"r²SCAN+rVV10": [10.5, 11.4, 12.0, 12.4], "rev-vdW-DF2": [11.0, 11.8, 12.3, 12.7], "optB88-vdW": [10.1, 11.0, 11.7, 12.1], "HSE06-D3(BJ)": [9.9, 10.9, 11.6, 12.0], "ωB97M-V": [11.3, 12.1, 12.5, 12.9], "spread": [1.4, 1.2, 0.9, 0.9]}}, "log10_chance_that_a_colliding_molecule_reacts_before_it_leaves": {"r²SCAN+rVV10": [-3.2, -3.6, -3.8, -4.0], "rev-vdW-DF2": [-5.3, -5.3, -5.3, -5.2], "optB88-vdW": [-3.5, -3.8, -4.0, -4.2], "HSE06-D3(BJ)": [-2.9, -3.3, -3.6, -3.8], "ωB97M-V": [-5.4, -5.4, -5.3, -5.3], "spread": [2.5, 2.1, 1.7, 1.5]}, "log10_rate_per_site_per_second_if_it_were_the_only_reaction": {"r²SCAN+rVV10": [1.0, 0.5, 0.3, 0.1], "rev-vdW-DF2": [-1.1, -1.2, -1.2, -1.1], "optB88-vdW": [0.7, 0.3, 0.1, -0.1], "HSE06-D3(BJ)": [1.3, 0.8, 0.5, 0.3], "ωB97M-V": [-1.2, -1.2, -1.2, -1.2], "spread": [2.5, 2.0, 1.7, 1.5]}}, {"equation": "MoO₂Br₂ → MoO₂Br* + Br*", "note": "By r²SCAN+rVV10 at 150 °C its product mostly falls back, so its rate rests on the assumed further step, and would be higher if that is quicker.", "vibrations": "calculated and estimated", "over_its_transition_state_from_the_bound_molecule": {"log10_prefactor_per_second_at_250_C": 12.1, "log10_rate_constant_per_second": {"r²SCAN+rVV10": [8.5, 9.2, 9.6, 10.0], "rev-vdW-DF2": [8.9, 9.5, 9.9, 10.2], "optB88-vdW": [9.4, 9.8, 10.1], "HSE06-D3(BJ)": [9.9, 10.3, 10.6, 10.8], "ωB97M-V": [7.9, 8.7, 9.7]}}, "log10_rate_per_site_per_second_if_it_were_the_only_reaction": {"r²SCAN+rVV10": [-6.9, -8.4, -10.0], "rev-vdW-DF2": [-9.0, -10.0, -10.7, -11.2], "optB88-vdW": [-6.5, -8.0, -9.0, -9.7], "HSE06-D3(BJ)": [-5.7, -7.4, -8.5], "ωB97M-V": [-7.6, -8.9, -9.8, -10.4]}}, {"equation": "O–H* + MoO₂Br₂ → O–MoOBr₂(OH)*", "note": "By r²SCAN+rVV10 at 150 °C its product mostly falls back, so its rate rests on the assumed further step, and would be higher if that is quicker.", "vibrations": "calculated and estimated", "over_its_transition_state_from_the_bound_molecule": {"log10_prefactor_per_second_at_250_C": 12.1, "log10_rate_constant_per_second": {"rev-vdW-DF2": [7.0, 7.9, 8.6, 9.1], "optB88-vdW": [5.8, 7.0, 7.8, 8.4], "HSE06-D3(BJ)": [8.4, 9.1, 9.6, 10.0], "ωB97M-V": [4.7, 6.1, 7.1, 7.8]}}, "log10_rate_per_site_per_second_if_it_were_the_only_reaction": {"r²SCAN+rVV10": [-5.7, -7.4, -8.5], "rev-vdW-DF2": [-8.4, -9.5, -10.3, -10.8], "optB88-vdW": [-6.1, -7.7, -8.7, -9.5], "HSE06-D3(BJ)": [-4.9, -6.7, -7.9], "ωB97M-V": [-7.7, -9.0, -9.8, -10.4]}}]}, "notes_on_the_results": {"doubts": ["D3's coefficients for W switch near these structures, by a step of about 0.13 eV for each such atom, so HSE06-D3(BJ)'s values are less sure."]}, "run_times": ["placing of the adsorbate's starts, by geometry alone: 2 s on 4 vCPUs (Intel Xeon).", "relaxations with a learned potential, and not DFT, 2 runs (110 atoms): 2 to 31 s each on one shared H100.", "anneals by molecular dynamics, and relaxations with a learned potential, and not DFT, 4 runs (108 to 110 atoms): 13 to 46 s each on one shared H100.", "search for poses with the learned potential PET-MAD-S 1.6.0 and D3 (110 atoms): 944 s on 16 vCPUs (AMD EPYC).", "r²SCAN+rVV10 relaxation, with the learned potential PET-MAD choosing the steps, 15 runs (105 to 110 atoms): 40 to 604 s each on 16 vCPUs (AMD EPYC, Intel Xeon).", "r²SCAN+rVV10 single point, with a search for lower electronic states, 18 runs (105 to 110 atoms): 77 to 509 s each on 16 vCPUs (AMD EPYC, Intel Xeon).", "r²SCAN+rVV10 relaxation of a molecule in the DFT code, with the learned potential PET-MAD choosing the steps, 2 runs (2 to 5 atoms): 19 to 20 s each on 8 vCPUs (AMD EPYC, Intel Xeon).", "r²SCAN+rVV10 single point of a molecule in the DFT code, with a search for lower electronic states, 2 runs (2 to 5 atoms): 58 s each on 8 vCPUs (Intel Xeon).", "search for the step's paths with the learned potential PET-MAD and D3(BJ), 3 runs (110 atoms): 3,106 to 4,131 s each on 32 vCPUs (AMD EPYC, Intel Xeon).", "first guesses at the step's saddles with the learned potential PET-MAD and D3(BJ), 3 runs (110 atoms): 261 to 314 s each on 16 vCPUs (AMD EPYC, Intel Xeon).", "searches for saddles and their ends with a learned potential, and not DFT, 9 runs (110 atoms): 31 to 263 s each on one shared H100.", "turning groups about their bonds, with no energies, 3 runs: 2 to 4 s each on 4 vCPUs (AMD EPYC, Intel Xeon).", "checks of the proposed structures with the learned potential PET-MAD and D3(BJ), 3 runs (110 atoms): 263 to 1,424 s each on 8 vCPUs (AMD EPYC).", "r²SCAN+rVV10 search for saddles and their ends in the DFT code, with the learned potential PET-MAD choosing the steps, 3 runs (110 atoms): 5,646 to 6,444 s each on 32 vCPUs (AMD EPYC, Intel Xeon).", "rev-vdW-DF2 single point of a molecule in the DFT code, with a search for lower electronic states, 2 runs (2 to 5 atoms): 26 to 37 s each on 8 vCPUs (AMD EPYC, Intel Xeon).", "optB88-vdW single point of a molecule in the DFT code, with a search for lower electronic states, 2 runs (2 to 5 atoms): 38 to 45 s each on 8 vCPUs (Intel Xeon).", "HSE06-D3(BJ) single point of a molecule in the DFT code, with a search for lower electronic states, 2 runs (2 to 5 atoms): 35 to 53 s each on 8 vCPUs (Intel Xeon).", "ωB97M-V single point of a molecule in the DFT code, with a search for lower electronic states, 2 runs (2 to 5 atoms): 70 to 82 s each on 8 vCPUs (AMD EPYC, Intel Xeon).", "rev-vdW-DF2 single point, with a search for lower electronic states, 4 runs (105 to 110 atoms): 42 to 134 s each on 16 vCPUs (AMD EPYC, Intel Xeon).", "optB88-vdW single point, with a search for lower electronic states, 4 runs (105 to 110 atoms): 63 to 79 s each on 16 vCPUs (AMD EPYC, Intel Xeon).", "HSE06-D3(BJ) single point, with a search for lower electronic states (105 atoms): 18 s on one H200.", "ωB97M-V single point, with a search for lower electronic states (105 atoms): 41 s on one H200.", "rev-vdW-DF2 single points on 3 structures in the DFT code, with a search for lower electronic states, 2 runs (110 atoms): 134 to 148 s each on 16 vCPUs (AMD EPYC).", "optB88-vdW single points on 3 structures in the DFT code, with a search for lower electronic states, 2 runs (110 atoms): 175 to 299 s each on 16 vCPUs (AMD EPYC, Intel Xeon).", "HSE06-D3(BJ) single points on 3 structures in the DFT code, with a search for lower electronic states, 2 runs (110 atoms): 1,211 to 3,431 s each on 16 vCPUs (AMD EPYC, Intel Xeon).", "ωB97M-V single points on 3 structures in the DFT code, with a search for lower electronic states, 2 runs (110 atoms): 5,586 to 17,239 s each on 16 vCPUs (AMD EPYC, Intel Xeon).", "HSE06-D3(BJ) single point, with a search for lower electronic states, 3 runs (110 atoms): 425 to 663 s each on 16 vCPUs (AMD EPYC, Intel Xeon).", "ωB97M-V single point, with a search for lower electronic states, 3 runs (110 atoms): 2,116 to 5,398 s each on 16 vCPUs (AMD EPYC, Intel Xeon).", "rev-vdW-DF2 single points on 4 structures in the DFT code, with a search for lower electronic states (110 atoms): 230 s on 16 vCPUs (AMD EPYC).", "optB88-vdW single points on 4 structures in the DFT code, with a search for lower electronic states (110 atoms): 956 s on 16 vCPUs (Intel Xeon).", "HSE06-D3(BJ) single points on 4 structures in the DFT code, with a search for lower electronic states (110 atoms): 5,754 s on 16 vCPUs (Intel Xeon).", "ωB97M-V single points on 4 structures in the DFT code, with a search for lower electronic states (110 atoms): 22,398 s on 16 vCPUs (Intel Xeon).", "r²SCAN+rVV10 force constants by finite differences in the DFT code, 12 runs (105 to 110 atoms): 152 to 1,007 s each on 16 vCPUs (AMD EPYC, Intel Xeon).", "r²SCAN+rVV10 force constants by finite differences in the DFT code, 2 runs (2 to 5 atoms): 70 to 104 s each on 8 vCPUs (AMD EPYC, Intel Xeon)."]}